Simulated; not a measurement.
{"material": "amorphous Zr₅₁B₂₀Si₁₅P₁₄", "nominal_atomic_percent": {"B": 20.0, "P": 14.0, "Si": 15.0, "Zr": 51.0}, "how_its_cells_were_made": "The learned potential PET-MAD-S 1.6 cooled 6 melts of about 100 atoms (starting temperature 3800 to 4200 K) at 100 to 110 K/ps, with its pressure corrected to DFT's, to 45% of their starting temperature, and then to 300 K in a few ps. VASP, in r²SCAN at one k-point, without spin, then relaxed each glass's atoms and volume at 0 K. So fast a quench leaves more disorder than a real glass has, and the composition may really crystallise or unmix.", "cell": "Number 4 of 6. One cell's values scatter about the glass's.", "atoms_in_the_cell": {"B": 20, "P": 14, "Si": 15, "Zr": 51}, "structure": {"method": "A learned potential's quench, relaxed in r²SCAN by VASP.", "cubic_cell_side_angstrom": 11.968, "positions_angstrom": {"B": [[3.66, 7.55, 8.57], [8.52, 3.35, 9.02], [5.51, 1.04, 9.81], [0.13, 6.12, 9.43], [6.4, 6.2, 3.57], [9.91, 6.12, 3.44], [4.02, 4.6, 7.47], [3.81, 0.96, 1.22], [5.23, 0.37, 0.61], [6.51, 9.52, 9.33], [3.86, 6.3, 7.44], [4.4, 0.15, 3.93], [3.43, 9.2, 8.2], [9.46, 9.07, 1.35], [2.74, 5.45, 6.52], [5.86, 11.35, 4.1], [7.39, 2.4, 6.01], [3.35, 0.79, 2.87], [0.41, 7.18, 8.13], [8.94, 4.95, 8.29]], "P": [[9.06, 11.3, 11.01], [4.68, 3.38, 4.01], [7.54, 6.46, 8.66], [11.24, 9.64, 9.02], [6.37, 6.14, 5.49], [8.23, 9.07, 6.12], [0.77, 0.06, 10.86], [1.14, 10.15, 5.82], [9.92, 6.08, 11.7], [3.01, 0.77, 7.04], [1.15, 7.98, 0.56], [2.76, 5.54, 2.16], [9.65, 0.31, 7.04], [7.34, 3.48, 1.11]], "Si": [[10.8, 11.05, 4.42], [8.52, 1.68, 2.18], [1.43, 1.96, 3.79], [6.34, 10.75, 6.15], [6.18, 8.98, 1.03], [0.3, 2.9, 1.5], [11.49, 7.13, 4.53], [11.97, 3.21, 5.46], [0.41, 2.84, 8.07], [3.58, 8.46, 3.91], [6.0, 6.87, 11.9], [10.06, 4.38, 4.48], [3.27, 4.28, 11.13], [2.38, 9.85, 0.26], [10.82, 10.53, 2.1]], "Zr": [[8.81, 6.37, 5.98], [4.57, 8.91, 10.45], [2.14, 7.8, 6.59], [1.26, 2.51, 10.91], [5.34, 4.94, 1.79], [4.93, 5.83, 9.66], [5.28, 2.58, 11.58], [7.77, 4.98, 10.81], [1.31, 0.16, 1.59], [3.7, 7.67, 1.31], [8.19, 0.29, 4.9], [6.3, 8.64, 4.08], [6.47, 11.2, 11.04], [0.38, 0.67, 6.14], [2.03, 5.08, 8.79], [2.59, 3.2, 5.95], [11.62, 5.43, 6.9], [4.92, 11.22, 8.34], [3.43, 0.09, 10.99], [10.68, 4.05, 9.91], [8.24, 1.87, 11.18], [10.08, 7.18, 9.24], [6.61, 4.21, 7.4], [5.81, 1.52, 2.54], [1.08, 9.17, 3.29], [4.06, 5.86, 4.6], [10.66, 0.96, 0.46], [5.79, 8.17, 7.38], [2.96, 3.06, 1.86], [3.69, 10.54, 5.57], [7.97, 10.9, 1.79], [8.2, 8.54, 11.2], [7.44, 3.83, 4.11], [0.62, 4.88, 3.45], [8.51, 10.27, 8.44], [9.46, 8.83, 3.84], [10.74, 1.77, 3.56], [9.57, 2.99, 6.78], [4.35, 10.64, 2.05], [1.58, 8.13, 9.88], [11.0, 8.93, 6.58], [1.6, 10.82, 8.41], [7.91, 6.93, 1.93], [10.78, 0.71, 9.26], [0.84, 5.47, 11.9], [5.3, 1.42, 5.74], [11.4, 9.91, 11.55], [3.96, 2.53, 8.76], [9.91, 4.19, 1.56], [7.3, 1.31, 8.22], [11.01, 7.38, 1.75]]}}, "density": {"method": "The volume that VASP's r²SCAN gave after the learned potential's quench.", "known_error": "Against 31 measured amorphous metals it was 3% high on average, and its root-mean-square error in a change was 9%.", "g_per_cm3": 5.54}, "resistivity": {"method": "Calculated by the Kubo–Greenwood formula, in r²SCAN without spin, by our plane-wave PAW DFT code, at 500 eV on a shifted 3×3×3 mesh. The formula's delta function is broadened to a half-width of 0.1 eV at 1/e of its height. The conductivity is averaged over the axes. The structure is VASP's relaxed one, with no thermal motion, so the temperature enters only by the Fermi function. Spin–orbit coupling, localisation beyond the cell, and a real sample's impurities, voids and surfaces are left out.", "known_error": "It narrowly missed our bar on 93 measured amorphous metals with under 40% of Mn, Fe and Co. It was about 10% low on average, and the root-mean-square error of the logarithm was 26% (32% among films), against 53% for one constant. By a split made afterwards, the 71 that are based on transition metals give 21% against 28%, with 83% of clearly different pairs in the right order, where our bar is 85%. All ten that measure over 300 µΩ cm came out at 0.4 to 0.7 of that. Only one of the 93 held nitrogen, and none was a boride or phosphide of an early transition metal.", "at_300_k_microohm_cm": 221.0, "at_other_broadenings_microohm_cm": {"0.05 eV": 248.0, "0.2 eV": 217.0, "0.4 eV": 218.0}, "notes_on_the_results": {"cautions": ["The ten checked alloys that were calculated at over 200 µΩ cm came out at 0.5 to 1.4 of their measured values, and mostly too low."]}}, "density_of_states": {"method": "Our sums over the same levels, in r²SCAN without spin, by our plane-wave PAW DFT code, each broadened by exp(−x²/s²) with s = 0.15 eV, and counting both spins.", "known_error": "It wasn't checked against measurements. A measured Sommerfeld coefficient is larger than the bare one, by the electrons' coupling to vibrations and spins.", "at_the_fermi_level_per_ev_and_atom": 0.48}, "run_times": ["r²SCAN ground state and Kubo–Greenwood sums in our DFT code (100 atoms): 142 s on 16 vCPUs (AMD EPYC)."]}